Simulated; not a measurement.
{"formula": "Ba2AgGa", "space_group": "P4/mmm", "property": "orbital make-up of the electronic states", "method": {"name": "r²SCAN, with Löwdin's projections of the states", "program": "our DFT code", "known_error": "In our tests on 61 crystals, our DFT code and VASP agreed within 0.05 eV on a centre and 1 point on a share nine times in ten, but another choice of orbitals often changes a share by 10 to 60% of itself, and typically moves a centre by 0.1 eV, or by 0.3 for an early metal's d and 0.7 for a metal's p."}, "notes": ["Our DFT code projects the states on free atoms' orbitals, made orthogonal by Löwdin's method, and our own script averages over energy, so counts and shares are approximate.", "A shell's centre is the mean energy of the middle 80% of its filled states, over all its element's atoms, and its marks are the means around their 10% and 90% points. Its count includes its share of the bonds, so a formally empty shell has one too.", "Energies are from the Fermi level, and states are counted down to −12 eV, or −17 for Ba 5p, Ga 4s and Ga 4p. A shell may have gaps between its marks, so its centre is a mean and needn't be a level. Weight in a distant band can pull a mark far out, and the centre too.", "Densities of states are of both spins, and are converged to about 5%, except beside narrow peaks and in dips. Those at the Fermi level are averaged over about 0.1 eV, so beside a steep edge they take in its tail.", "The rest of the states lies in shells that aren't named, such as most elements' outer s, or in no orbital, as between the atoms. Most metals' empty p shells aren't projected on, so their neighbours' counts and shares take in part of that weight.", "The empty d shell of Ba is projected on for the shares, and not for the counts.", "The d shell of Ba is wide enough to take in part of the neighbours' states, so its weight at the Fermi level can be too high.", "These states are calculated without spin–orbit coupling, which would split Ba 5p."], "values": {"filled_shells": {"Ba 5p": {"electrons_per_atom": 6.0, "centre_eV": -14.06, "lower_mark_eV": -14.4, "upper_mark_eV": -13.8}, "Ag 4d": {"electrons_per_atom": 9.9, "centre_eV": -4.74, "lower_mark_eV": -4.9, "upper_mark_eV": -4.6}, "Ga 4s": {"electrons_per_atom": 1.7, "centre_eV": -5.55, "lower_mark_eV": -6.1, "upper_mark_eV": -4.2}, "Ga 4p": {"electrons_per_atom": 2.9, "centre_eV": -0.85, "lower_mark_eV": -4.4, "upper_mark_eV": -0.2}}, "states_at_the_fermi_level_per_eV_per_atom": 0.53, "mean_states_per_eV_per_atom_in_ranges_from_the_fermi_level": {"−1.5 to 0 eV": 0.64, "−0.3 to 0 eV": 0.6, "0 to 0.3 eV": 0.65, "0 to 1.5 eV": 0.69}, "shares_at_the_fermi_level_percent": {"Ba 5d": 42, "Ga 4p": 39, "Ga 4s": 2, "Ag 4d": 1, "the rest": 16}, "states_at_the_fermi_level_per_eV_per_atom_of_its_element": {"Ba 5d": 0.45, "Ag 4d": 0.03, "Ga 4s": 0.037, "Ga 4p": 0.82}}, "structure": {"cell": {"a": 5.847, "c": 3.97}, "sites": [["Ba", "2e", 0, 0.5, 0.5], ["Ag", "1a", 0, 0, 0], ["Ga", "1c", 0.5, 0.5, 0]], "relaxed_in": "r²SCAN", "starting_structure": "a calculated one from the Alexandria database"}, "ground_state": {"method": "r²SCAN", "program": "our DFT code", "energy_above_hull_meV_per_atom": 77, "magnetic_order": "none"}, "notes_on_the_results": {"notes": ["Within 1.5 eV of the Fermi level the density of states, per eV and atom and averaged over about 0.1 eV, is highest (0.98) at −0.60 eV. It stays above half of that from −1.08 to +1.33 eV. Within 1.5 eV of the Fermi level it is lowest (0.19) at the lower end of that range."]}, "run_times": {"this_property": ["Our DFT code, r²SCAN single point with density of states, 2 runs (4 atoms, 324 k-points, 2,057-point k-mesh for the density of states): 34 to 42 s each on 4 vCPUs (Intel Xeon).", "Of these, the runs added for the analysis of the shells (methods run: r²SCAN) used 2.3 vCPU-minutes.", "Of these, the runs added for the analysis of the Fermi level (methods run: r²SCAN) used 2.8 vCPU-minutes.", "A calculation may also rest on runs that weren't added for it."]}}